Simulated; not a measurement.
{"formula": "Ru0.25Ir0.75O2", "space_group": "P4_2/mnm", "property": "random alloy", "of": {"alloy": "Ru1-xIrxO2", "x": 0.75}, "method": {"name": "r²SCAN on a special quasirandom cell of 60 atoms, at 0 K and without the entropy of mixing", "program": "The DFT code, and icet 4.0 for the arrangement", "known_error": "We have no test on such alloys, and in our tests on six alloys of two metals, the mixing energy missed the measured or fitted one by 17 meV per atom on average, and by 48 in Cu–Au."}, "notes": ["In our tests on metals, r²SCAN made strong magnets' moments 14% too large on average, and gave moments to many that have no magnetic order, which can also shift a mixing energy.", "Without a U, r²SCAN's gap in a compound with moments on an open d shell can be several times too narrow, or missing.", "Spin–orbit coupling is left out, though it is strong on Ru, and can change or remove the moments, and with them the order and any gap.", "The distances are means over each shared site's 6 nearest atoms.", "The formation energy is relative to fcc Ir, hcp Ru and O₂ molecules.", "Our list of phases has no other structure of this formula, so none was compared."], "structure": {"cell": {"a": 4.486, "c": 3.151}, "sites": [[{"Ru": 0.25, "Ir": 0.75}, "2a", 0, 0, 0], ["O", "4f", 0.308, 0.308, 0]], "relaxed_in": "r²SCAN", "starting_structure": "one between the relaxed RuO2 and IrO2, both begun in the structure of RuO2, which is a measured one from the Crystallography Open Database"}, "values": {"mixing_energy_meV_per_atom": -6.4, "interaction_parameter_eV_per_shared_site": -0.102, "formation_energy_eV_per_atom": -1.017, "net_spin_moment_μB_per_atom": 0.0, "mean_sizes_of_spin_moments_in_atomic_spheres_μB": {"Ir": 0.08, "Ru": 0.46}, "density_g_per_cm3": 10.55, "volume_Å3_per_atom": 10.57, "volume_above_vegards_law_percent": -0.1, "mean_nearest_neighbour_distances_Å": {"Ru–O": 1.98, "Ir–O": 1.98}}, "ground_state": {"method": "r²SCAN", "program": "dft", "energy_above_hull_meV_per_atom": 0}, "notes_on_the_results": {"notes": ["Among measured and predicted phases the hull is of IrO2 (P4_2/mnm) and RuIrO4 (I4_1md), and lies 6 meV per atom below the end members in this structure, from which the mixing energy is taken.", "The mixing energy takes the end members on the cell's own k-points, and would be −6.2 meV per atom with them on their usual meshes. In our tests on small cells of metals, the k-points left errors of up to 4 meV per atom in the mixing energy.", "The cell's spins were started in the antiferromagnetic order that was found for RuO2. No other start was tried, so a lower state may exist, and a real alloy's spins may be disordered. The mixing energy is taken from each end member's own lowest state, which for IrO2 has no moments.", "The structure is the supercell's average, in RuO2's symmetry, and the atoms lie up to 0.02 Å from its sites. A learned potential took the relaxation's first steps, and DFT finished it."]}, "run_times": {"this_property": ["r²SCAN single point, 20 runs: from 2 s (6 atoms, 432 k-points, light settings) to 2.1 min (12 atoms, 216 k-points, spin-polarised, light settings) on 4 vCPUs, summing to 7.7 min.", "r²SCAN single point, 5 runs: from 9 s (6 atoms, 1,680 k-points) to 51 min (60 atoms, 168 k-points, spin-polarised) on 16 vCPUs (AMD EPYC), summing to 53 min.", "r²SCAN relaxation (6 atoms, 588 k-points, 6 steps): 14 s on 4 vCPUs (AMD EPYC).", "r²SCAN relaxation, 5 runs (spin-polarised, 5 steps): from 21 s (6 atoms, 588 k-points) to 37 min (60 atoms, 80 k-points) on 16 vCPUs (AMD EPYC), summing to 61 min.", "r²SCAN single point with band energies (6 atoms, 1,408 k-points, bands at 527 k-points, spin-polarised): 19 s on 16 vCPUs (AMD EPYC).", "r²SCAN single point with band energies (6 atoms, 648 k-points, bands at 312 k-points): 9 s on 4 vCPUs (Intel Xeon).", "The learned potential PET-MAD, first guess at the structure, which DFT may not use (6 atoms): 14 s on 4 vCPUs (Intel Xeon).", "The learned potential PET-OMat, relaxations of the shaken end members, with the choice of their supercell (60 atoms): 23 s on 4 vCPUs (Intel Xeon).", "icet and the learned potential PET-OMat, search for a special quasirandom structure, and its relaxation to start DFT from (60 atoms): 19 s on 4 vCPUs (Intel Xeon).", "Together these used 31 vCPU-hours.", "Its runs, timed or not, include those on its pure end members."]}}